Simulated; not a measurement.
{"formula": "Cs2ZnGe3Te8", "space_group": "P2_12_12_1", "property": "the band gap in LAK, TASK, mTASK or HLE17, semilocal stand-ins for a hybrid", "method": {"name": "a meta-GGA made for gaps, starting from the crystal as relaxed in r²SCAN+rVV10", "program": "VASP 6.6.1", "settings": {"functional": "HLE17"}, "run_in": "HLE17", "in_general": "Each meta-GGA is self-consistent on the ground state's structure and magnetic order, without spin–orbit coupling. Against measured gaps, our mean signed errors for s–p semiconductors and for insulators over 4.5 eV were: TASK +0.1 and −0.5 eV, mTASK +0.4 and +0.5, LAK −0.2 and −2.4, HLE17 −0.3 and −1.7, and r²SCAN −0.6 and −2.5. All were low for oxides with empty d shells, and TASK averaged −0.7 in oxides and fluorides. VASP gives the levels, and our own scripts find the band edges. Any check in GPAW calls Libxc through a wrapper of our own for LAK and HLE17, and makes some of its PAW files afresh.", "caveats": ["HLE17's authors scaled its exchange and correlation empirically, partly to match semiconductors' measured band gaps, and this crystal may have been among those used."]}, "values": {"band_gap_in_HLE17_in_eV": 0.79, "excess_of_the_least_direct_gap_over_the_band_gap_in_HLE17_in_eV": 0.02}, "structure": {"cell": {"a": 8.167, "b": 13.139, "c": 18.851}, "sites": [["Cs", "4a", 0.2468, 0.1125, 0.4496], ["Cs", "4a", 0.2441, 0.8185, 0.3498], ["Zn", "4a", 0.0108, 0.0013, 0.1546], ["Ge", "4a", 0.0025, 0.5132, 0.8475], ["Ge", "4a", 0.2345, 0.5695, 0.5183], ["Ge", "4a", 0.2429, 0.5585, 0.1755], ["Te", "4a", 0.0082, 0.8827, 0.5462], ["Te", "4a", 0.0128, 0.8873, 0.7615], ["Te", "4a", 0.021, 0.1212, 0.2679], ["Te", "4a", 0.0307, 0.1238, 0.0428], ["Te", "4a", 0.238, 0.3732, 0.5445], ["Te", "4a", 0.2403, 0.3745, 0.3427], ["Te", "4a", 0.2454, 0.1335, 0.6527], ["Te", "4a", 0.2489, 0.3625, 0.1494]], "relaxed_in": "r²SCAN+rVV10", "starting_structure": "a measured one from the Crystallography Open Database"}, "notes_on_the_results": {"notes": ["Band gap in HLE17, by VASP, on the structure that r²SCAN+rVV10 gave: 0.79 eV, indirect, from Γ to a point near k = (0, 0.37, 0). At their nearest, the two edges' k-points lie 0.18 Å⁻¹ apart. The least direct gap is 0.81 eV, at a point near k = (0, 0.31, 0). Here k is in the reciprocal axes of the conventional cell.", "Band gap in r²SCAN+rVV10 itself, by our DFT code in the ground state: 0.72 eV, indirect, from Γ to a point near k = (0, 0.33, 0)."]}, "run_times": {"this_calculation": ["VASP, HLE17 ground state and band-edge search (56 atoms, 12 k-points): 2.0 h on 60 vCPUs (AMD EPYC)."]}}